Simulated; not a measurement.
{"formula": "Zn3(BO3)(PO4)", "space_group": "Cm", "property": "spin–orbit splittings at the band edges", "method": {"name": "r²SCAN with spin–orbit coupling", "program": "dft", "known_error": "In our tests on 11 semiconductors with no atom heavier than tellurium, r²SCAN's split-off energies were typically 5% under the measured ones (in Carrier and Wei, arXiv:cond-mat/0403409), while its gaps are usually too narrow, and its spin splittings have had only one test against measurement (Sakano et al., arXiv:1205.3005)."}, "notes": ["The bands, and so the gap, were made self-consistent with spin–orbit coupling, with no atom moved.", "Coordinates of k are in the reciprocal axes of the conventional cell.", "The remaining notes are on the crystal's structure and ground state.", "The gap in r²SCAN is typically 20 to 30% too narrow, by our tests."], "values": {"r²SCAN_gap_without_the_coupling_eV": 3.95, "r²SCAN_gap_with_the_coupling_eV": 3.95, "valence_top_at": "near k = (0.31, 0, 0.24)", "conduction_bottom_at": "Γ", "valence_spin_splitting_meV": 0, "conduction_spin_splitting_meV": 0, "conduction_spin_splitting_coefficient_α_eV_Å": "under 0.05"}, "structure": {"cell": {"a": 9.728, "b": 12.738, "c": 4.891, "beta": 119.86}, "sites": [["Zn", "4b", 0, 0.1089, 0], ["Zn", "4b", 0.02, 0.363, 0.9975], ["Zn", "4b", 0.1911, 0.2493, 0.6926], ["B", "4b", 0.3603, 0.287, 0.3623], ["P", "2a", 0.1953, 0, 0.6936], ["P", "2a", 0.6498, 0, 0.6012], ["O", "2a", 0.0482, 0, 0.3604], ["O", "2a", 0.1471, 0, 0.9499], ["O", "2a", 0.5679, 0, 0.2373], ["O", "2a", 0.8303, 0, 0.7387], ["O", "4b", 0.0997, 0.4003, 0.7033], ["O", "4b", 0.2087, 0.2825, 0.3156], ["O", "4b", 0.2919, 0.1005, 0.7287], ["O", "4b", 0.3864, 0.2799, 0.1092], ["O", "4b", 0.4887, 0.294, 0.6639]], "relaxed_in": "r²SCAN", "starting_structure": "a measured one from the Crystallography Open Database"}, "ground_state": {"method": "r²SCAN", "program": "dft", "energy_above_hull_meV_per_atom": 5, "magnetic_order": "none"}, "notes_on_the_results": {"notes": ["Without the coupling, neither edge is a threefold level that lies clear of the other bands, so no split-off energy is given.", "Spins at the valence edge: the band's two branches lie within 1 meV of each other. The edge is a valley away from the k-points at which time reversal makes them meet, so it has no Rashba coefficient.", "Spins at the conduction edge: the band's two branches lie within 1 meV of each other. Near Γ they have no splitting that is linear in k, or one with a coefficient under 0.05 eV Å."]}, "run_times": {"this_property": ["r²SCAN+SOC single point with band energies (24 atoms, 45 k-points, with a search for the band edges): 6.5 min on 16 vCPUs (AMD EPYC)."]}}